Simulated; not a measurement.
{"series": "Au adatoms on Cu(110), under strain", "what_changes": "the biaxial strain", "about": "These values are gathered from the members' own records, and the series may have further members that aren't given here. A pair of members is compared in the methods that have both. The methods disagree on it if two put it in opposite orders, each by more than any stated margin, and it's otherwise too close to tell if one is within that margin. Signs are counted likewise. A percentage is null where the mean size is within the margin. Agreement between methods doesn't show that they're right.", "quantities": [{"quantity": "barrier for hopping, in the easiest direction, in eV", "methods_and_checks": [{"for": ["3% of biaxial compression", "1.5% of biaxial compression", "1.5% of biaxial tension", "3% of biaxial tension"], "about": "Plane-wave PAW in the DFT code. Sites and paths were searched on a learned potential that was corrected to each member's first method, and were converged in every semilocal one, while any hybrid's values are single points. A barrier for hopping is the highest saddle on the lowest route that was found from the adatom's lowest site to a copy of it, less that site's energy. On flat faces, mostly of metals, r²SCAN+rVV10's barriers have a median error of 26% against 87 measurements, which misses our mark of 20%. No strained, capped, alloyed or partly covered metal was among them."}, {"for": ["no strain"], "about": "Plane-wave PAW in the DFT code. Sites and paths were searched on a learned potential that was corrected to each member's first method, and were converged in every semilocal one, while any hybrid's values are single points. A barrier for hopping is the highest saddle on the lowest route that was found from the adatom's lowest site to a copy of it, less that site's energy. On flat faces, mostly of metals, r²SCAN+rVV10's barriers have a median error of 26% against 87 measurements, which misses our mark of 20%."}], "members": [{"member": "3% of biaxial compression", "r²SCAN+rVV10": 0.417, "PBEsol": 0.421, "RPBE": 0.345}, {"member": "1.5% of biaxial compression", "r²SCAN+rVV10": 0.42, "PBEsol": 0.426, "RPBE": 0.347}, {"member": "no strain", "r²SCAN+rVV10": 0.41, "PBEsol": 0.417, "RPBE": 0.339}, {"member": "1.5% of biaxial tension", "r²SCAN+rVV10": 0.396, "PBEsol": 0.403, "RPBE": 0.326}, {"member": "3% of biaxial tension", "r²SCAN+rVV10": 0.376, "PBEsol": 0.382, "RPBE": 0.307}], "agreement": {"margin": 0.02, "all methods": {"on_each_member's_sign": {"agree": 5, "disagree": 0}, "on_each_pair's_order": {"agree": 4, "disagree": 0, "too_close_to_tell": 6}}, "PBEsol against r²SCAN+rVV10": {"on_each_member's_sign": {"agree": 5, "disagree": 0}, "on_each_pair's_order": {"agree": 4, "disagree": 0, "too_close_to_tell": 6}, "mean_difference": 0.006, "mean_absolute_difference_as_percent_of_the_mean_size": 1.5, "mean_absolute_difference_in_changes_between_members_as_percent_of_their_mean_size": 6.4}, "RPBE against r²SCAN+rVV10": {"on_each_member's_sign": {"agree": 5, "disagree": 0}, "on_each_pair's_order": {"agree": 4, "disagree": 0, "too_close_to_tell": 6}, "mean_difference": -0.071, "mean_absolute_difference_as_percent_of_the_mean_size": 17.6, "mean_absolute_difference_in_changes_between_members_as_percent_of_their_mean_size": 9.2}}}, {"quantity": "barrier for hopping, in any other direction, in eV", "methods_and_checks": [{"for": ["3% of biaxial compression", "1.5% of biaxial compression", "1.5% of biaxial tension", "3% of biaxial tension"], "about": "Plane-wave PAW in the DFT code. Sites and paths were searched on a learned potential that was corrected to each member's first method, and were converged in every semilocal one, while any hybrid's values are single points. A barrier for hopping is the highest saddle on the lowest route that was found from the adatom's lowest site to a copy of it, less that site's energy. On flat faces, mostly of metals, r²SCAN+rVV10's barriers have a median error of 26% against 87 measurements, which misses our mark of 20%. No strained, capped, alloyed or partly covered metal was among them."}, {"for": ["no strain"], "about": "Plane-wave PAW in the DFT code. Sites and paths were searched on a learned potential that was corrected to each member's first method, and were converged in every semilocal one, while any hybrid's values are single points. A barrier for hopping is the highest saddle on the lowest route that was found from the adatom's lowest site to a copy of it, less that site's energy. On flat faces, mostly of metals, r²SCAN+rVV10's barriers have a median error of 26% against 87 measurements, which misses our mark of 20%."}], "members": [{"member": "3% of biaxial compression", "r²SCAN+rVV10": 0.972, "PBEsol": 1.016, "RPBE": 0.667}, {"member": "1.5% of biaxial compression", "r²SCAN+rVV10": 1.058, "PBEsol": 1.096, "RPBE": 0.729}, {"member": "no strain", "r²SCAN+rVV10": 1.158, "PBEsol": 1.185, "RPBE": 0.785}, {"member": "1.5% of biaxial tension", "r²SCAN+rVV10": 1.19, "PBEsol": 1.214, "RPBE": 0.821}, {"member": "3% of biaxial tension", "r²SCAN+rVV10": 1.183, "PBEsol": 1.209, "RPBE": 0.836}], "agreement": {"margin": 0.02, "all methods": {"on_each_member's_sign": {"agree": 5, "disagree": 0}, "on_each_pair's_order": {"agree": 9, "disagree": 0, "too_close_to_tell": 1}}, "PBEsol against r²SCAN+rVV10": {"on_each_member's_sign": {"agree": 5, "disagree": 0}, "on_each_pair's_order": {"agree": 9, "disagree": 0, "too_close_to_tell": 1}, "mean_difference": 0.0318, "mean_absolute_difference_as_percent_of_the_mean_size": 2.9, "mean_absolute_difference_in_changes_between_members_as_percent_of_their_mean_size": 9.3}, "RPBE against r²SCAN+rVV10": {"on_each_member's_sign": {"agree": 5, "disagree": 0}, "on_each_pair's_order": {"agree": 9, "disagree": 0, "too_close_to_tell": 1}, "mean_difference": -0.345, "mean_absolute_difference_as_percent_of_the_mean_size": 31.0, "mean_absolute_difference_in_changes_between_members_as_percent_of_their_mean_size": 31.4}}}, {"quantity": "barrier for exchange with a surface atom, in eV", "methods_and_checks": [{"for": ["3% of biaxial compression", "1.5% of biaxial compression", "1.5% of biaxial tension", "3% of biaxial tension"], "about": "Plane-wave PAW in the DFT code. Sites and paths were searched on a learned potential that was corrected to each member's first method, and were converged in every semilocal one, while any hybrid's values are single points. In an exchange the adatom takes a surface atom's place, and that atom becomes the adatom. On flat faces, mostly of metals, r²SCAN+rVV10's barriers have a median error of 26% against 87 measurements, which misses our mark of 20%. No strained, capped, alloyed or partly covered metal was among them."}, {"for": ["no strain"], "about": "Plane-wave PAW in the DFT code. Sites and paths were searched on a learned potential that was corrected to each member's first method, and were converged in every semilocal one, while any hybrid's values are single points. In an exchange the adatom takes a surface atom's place, and that atom becomes the adatom. On flat faces, mostly of metals, r²SCAN+rVV10's barriers have a median error of 26% against 87 measurements, which misses our mark of 20%."}], "members": [{"member": "3% of biaxial compression", "r²SCAN+rVV10": 0.243, "PBEsol": 0.25, "RPBE": 0.249}, {"member": "1.5% of biaxial compression", "r²SCAN+rVV10": 0.309, "PBEsol": 0.321, "RPBE": 0.292}, {"member": "no strain", "r²SCAN+rVV10": 0.359, "PBEsol": 0.373, "RPBE": 0.334}, {"member": "1.5% of biaxial tension", "r²SCAN+rVV10": 0.395, "PBEsol": 0.407, "RPBE": 0.36}, {"member": "3% of biaxial tension", "r²SCAN+rVV10": 0.409, "PBEsol": 0.417, "RPBE": 0.37}], "agreement": {"margin": 0.02, "all methods": {"on_each_member's_sign": {"agree": 5, "disagree": 0}, "on_each_pair's_order": {"agree": 9, "disagree": 0, "too_close_to_tell": 1}}, "PBEsol against r²SCAN+rVV10": {"on_each_member's_sign": {"agree": 5, "disagree": 0}, "on_each_pair's_order": {"agree": 9, "disagree": 0, "too_close_to_tell": 1}, "mean_difference": 0.0106, "mean_absolute_difference_as_percent_of_the_mean_size": 3.1, "mean_absolute_difference_in_changes_between_members_as_percent_of_their_mean_size": 4.3}, "RPBE against r²SCAN+rVV10": {"on_each_member's_sign": {"agree": 5, "disagree": 0}, "on_each_pair's_order": {"agree": 9, "disagree": 0, "too_close_to_tell": 1}, "mean_difference": -0.022, "mean_absolute_difference_as_percent_of_the_mean_size": 7.1, "mean_absolute_difference_in_changes_between_members_as_percent_of_their_mean_size": 25.8}}}, {"quantity": "adsorption energy, in eV", "methods_and_checks": ["Plane-wave PAW in the DFT code. Sites and paths were searched on a learned potential that was corrected to each member's first method, and were converged in every semilocal one, while any hybrid's values are single points. An adsorption energy is from the clean slab and the free atom, and is negative where the atom binds. Against 26 measured adsorption energies of metal atoms, nearly all on metals, r²SCAN+rVV10's median error is 26% (0.53 eV; always guessing the measured median gives 15%), and it binds too strongly in 21. That misses our mark of 10%."], "members": [{"member": "3% of biaxial compression", "r²SCAN+rVV10": -4.006, "PBEsol": -3.898, "RPBE": -2.84}, {"member": "1.5% of biaxial compression", "r²SCAN+rVV10": -3.981, "PBEsol": -3.88, "RPBE": -2.827}, {"member": "no strain", "r²SCAN+rVV10": -4.029, "PBEsol": -3.921, "RPBE": -2.838}, {"member": "1.5% of biaxial tension", "r²SCAN+rVV10": -4.065, "PBEsol": -3.955, "RPBE": -2.864}, {"member": "3% of biaxial tension", "r²SCAN+rVV10": -4.093, "PBEsol": -3.986, "RPBE": -2.909}], "agreement": {"margin": 0.02, "all methods": {"on_each_member's_sign": {"agree": 5, "disagree": 0}, "on_each_pair's_order": {"agree": 7, "disagree": 0, "too_close_to_tell": 3}}, "PBEsol against r²SCAN+rVV10": {"on_each_member's_sign": {"agree": 5, "disagree": 0}, "on_each_pair's_order": {"agree": 9, "disagree": 0, "too_close_to_tell": 1}, "mean_difference": 0.107, "mean_absolute_difference_as_percent_of_the_mean_size": 2.6, "mean_absolute_difference_in_changes_between_members_as_percent_of_their_mean_size": 6.7}, "RPBE against r²SCAN+rVV10": {"on_each_member's_sign": {"agree": 5, "disagree": 0}, "on_each_pair's_order": {"agree": 7, "disagree": 0, "too_close_to_tell": 3}, "mean_difference": 1.18, "mean_absolute_difference_as_percent_of_the_mean_size": 29.2, "mean_absolute_difference_in_changes_between_members_as_percent_of_their_mean_size": 42.0}}}]}